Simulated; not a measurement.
{"kind": "a ferroelectric domain wall in a random alloy", "material": "Hf₀.₈₈₉La₀.₀₅₆Ta₀.₀₅₆O₂", "phase": "the polar orthorhombic phase (Pca2₁), with its long axis a, its polar and spacer layers of oxygen stacked along b, and its polar axis c. Its non-polar parent is taken as the cubic fluorite", "condition": "on its own relaxed lattice", "wall": "180° wall on (010), with the tetragonal pattern kept and the polar layers in register", "domains": "B is A under the operation (−a,b,−c) about a cation's site of the cubic fluorite. The tetragonal pattern is the oxygen columns' alternating shift along a.", "route": "As the wall moves, each oxygen stays within its own tetrahedron of cations.", "method": "Plane-wave PAW DFT at 0 K, with no applied field and no zero-point energy, in the DFT code, whose builds are named with the runs below. The main method is r²SCAN+rVV10, on whose forces the structures were relaxed. The periodic cell has 216 sites and two walls, and is 46 Å long. It holds one random arrangement (number 1), with the guests spread evenly over the planes, and its lattice is the single domain's, relaxed in the host's shape. The wall's energy is the mean of four walls, from two cells in which the domains have changed places, so that the alloy's local preference for either domain cancels. One wall was then put at four places, 5.1 Å apart, which climbing elastic bands join. The learned potential PET-MAD proposed starts and steps. It relaxed 6 shaken copies of each single domain, 11 of each place of the wall and several starting paths for each band, and DFT tried the lowest. A copy of a single domain in which a row had reversed wasn't counted, though in a rich alloy one can be lower. The values in r²SCAN, PBEsol, LDA and HSE06 are single points on the main method's structures, stretched as each one's lattice of the pure host is, which tend to agree better than separate relaxations would. At this wall the LDA can favour the form halfway through a step, where it usually has no point. So its barriers, which count from a band's ends, can lie far under its highest climbs, as they did by 21 to 69% in three alloys that are rich in Zr. In a rich alloy the pure host's stretch leaves the other methods under stress. The DFT code's energies are on a shifted 2×2×1 k-mesh, at a cutoff of 540 eV (510 in HSE06). Its search for lower electronic states was on for each of those points, which were closed shells, without spin. A band has a well, so the mean is of the highest climbs between images, which only the main method has.", "numerical_checks": "One arrangement in a small cell is only a sample. Along one series of AlScN the wall's energy strayed from a smooth trend by up to about 20%. Barriers hold only for the cell that is named, since in AlN eight lone defects' effects on one changed by 100% of their mean size, on average, in a cell of twice the area.", "series": ["The 180° wall on (010), with the tetragonal pattern kept and the polar layers in register, moving so that each oxygen stays within its own tetrahedron of cations, in HfO₂ alloyed with La and Ta in the ratio 1:1, in arrangement 1, changing the share of its Hf that is replaced", "The 180° wall on (010), with the tetragonal pattern kept and the polar layers in register, moving so that each oxygen stays within its own tetrahedron of cations, in HfO₂ with about 12% of its Hf replaced, in arrangement 1, changing the guests"], "lab_check": "No measured wall energy, barrier or binding energy was found for HfO₂ or ZrO₂, so these values are unchecked. Of the first twelve 180° walls calculated in Hf₀.₅Zr₀.₅O₂, the main method's lowest is the one that is locally Pbca, which is the one that has been imaged (PMC8814215). That is a weak test, since earlier calculations agree. A preprint's line scans find more La at two of HfO₂'s walls than in the domains (arXiv:2603.15041), and our mark, set beforehand, was that La paired with a vacancy binds by over 0.05 eV at more than half of the walls. It does so at four of the six that were calculated, one of them by only 0.07 eV, and the other two give no binding, since the vacancy hops. That too is weak, as it tests only a sign, and our rule for telling a hop was settled after those runs.", "doubts": ["Some of these results are doubtful; see the notes after them."], "wall_energy_mJ_per_m2": {"r²SCAN+rVV10": 331, "r²SCAN": 288, "PBEsol": 307, "LDA": 368, "HSE06": 270}, "mean_barrier_of_the_three_steps_in_both_directions_mJ_per_m2": {"r²SCAN+rVV10": 90}, "agreement": "The methods agree on the sign of the wall's energy, and span 27% of the largest value. Only r²SCAN+rVV10 gave the mean barrier to one step of the wall.", "frame": "The wall lies in the xy plane, with the domain A above it and B below, and a step moves it upwards, so that B grows. From the non-polar parent, A's cations are shifted against its anions towards +x, and B's towards −x, and at a 90° wall both towards +z as well. A row is a line of atoms along x.", "steps": [{"band": 1, "cations_beside_the_oxygens_that_move": {"Hf": 8}, "barrier_upwards_and_downwards_eV": {"r²SCAN+rVV10": [0.25, 0.191], "r²SCAN": [0.242, 0.202], "PBEsol": [0.217, 0.175], "LDA": [0.209, 0.139], "HSE06": [0.213, 0.194]}}, {"band": 2, "cations_beside_the_oxygens_that_move": {"Hf": 7, "Ta": 1}, "barrier_upwards_and_downwards_eV": {"r²SCAN+rVV10": [0.577, 0.412], "r²SCAN": [0.543, 0.431], "PBEsol": [0.541, 0.409], "LDA": [0.586, 0.381], "HSE06": [0.517, 0.436]}}, {"band": 3, "cations_beside_the_oxygens_that_move": {"Hf": 7, "La": 1}, "top_over_its_first_and_last_end_eV": {"r²SCAN+rVV10": [0.004, 0.36], "r²SCAN": [0.01, 0.287], "PBEsol": [-0.004, 0.293], "LDA": [-0.025, 0.381], "HSE06": [0.006, 0.225]}, "highest_climb_between_its_images_upwards_and_downwards_eV": {"r²SCAN+rVV10": [0.01, 0.36]}}], "in_r²SCAN+rVV10": {"lattice_Å": {"a": 5.252, "b": 5.056, "c": 5.073}, "shift_between_the_domains_as_a_share_of_the_pure_host's": 0.988, "wall's_area_in_the_cell_Å2": 53.3, "pure_host's_wall_energy_mJ_per_m2": 420, "bonds_and_charges": {"about": "An ion's neighbours are the counter-ions within 1.27 times the mean of its three shortest bonds.", "in_a_single_domain": {"O": {"least_and_most_Bader_charge": [-1.38, -1.29]}, "Hf": {"ions_by_number_of_neighbours": {"7": 64}, "shortest_mean_longest_bond_Å": [1.959, 2.15, 2.389], "least_and_most_Bader_charge": [2.71, 2.74]}, "La": {"ions_by_number_of_neighbours": {"7": 4}, "shortest_mean_longest_bond_Å": [2.236, 2.383, 2.495], "least_and_most_Bader_charge": [2.15, 2.15]}, "Ta": {"ions_by_number_of_neighbours": {"7": 4}, "shortest_mean_longest_bond_Å": [1.912, 2.07, 2.251], "least_and_most_Bader_charge": [3.03, 3.04]}}, "within_2.9_Å_of_the_walls": {"O": {"least_and_most_Bader_charge": [-1.38, -1.27]}, "Hf": {"ions_by_number_of_neighbours": {"6": 3, "7": 12}, "shortest_mean_longest_bond_Å": [1.959, 2.155, 2.548], "least_and_most_Bader_charge": [2.7, 2.74]}, "Ta": {"ions_by_number_of_neighbours": {"6": 1}, "shortest_mean_longest_bond_Å": [1.915, 2.003, 2.123], "least_and_most_Bader_charge": [3.04, 3.04]}}}}, "gap_on_the_k-mesh,_which_misses_Γ,_in_a_single_domain_and_with_the_walls_eV": {"r²SCAN+rVV10": [3.83, 4.04], "HSE06": [4.87, 5.12]}, "structure_in_r²SCAN+rVV10": {"about": "The atoms within 2.9 Å of the plane where the domains were joined, in Å.", "cell": [[5.073, 5.252, 0.0], [-5.073, 5.252, 0.0], [0.391, -0.464, 45.766]], "atoms": ["O 1.688 1.819 -2.788", "O -0.891 6.084 -2.727", "O 1.802 4.465 -2.210", "O 4.332 3.391 -2.225", "O 1.665 7.073 -2.735", "O -0.901 0.839 -2.635", "O -3.231 4.508 -2.215", "O -0.695 3.394 -2.236", "Hf 0.128 -0.125 -1.214", "Hf 2.656 2.677 -1.219", "Hf 0.105 5.155 -1.242", "Hf -2.372 2.697 -1.259", "O 1.246 1.105 0.046", "O -1.305 6.730 0.097", "O 1.348 3.650 0.032", "O 3.876 4.162 0.071", "O 1.227 6.366 0.056", "O -1.310 1.488 0.094", "O -3.709 3.646 0.019", "O -1.190 4.182 0.023", "Hf -0.033 2.705 1.224", "Hf -2.570 5.136 1.211", "Hf 0.008 7.932 1.191", "Hf 2.482 5.174 1.194", "O 0.925 1.849 2.831", "O -1.758 5.983 2.898", "O 0.743 4.528 2.216", "O 3.282 3.280 2.340", "O 0.842 7.085 2.819", "O -1.663 0.733 2.816", "O -4.312 4.486 2.247", "O -1.750 3.354 2.276"]}, "notes_on_the_results": {"doubts": ["One of those two cells sheared by 0.6 Å, so a layer of it may have turned towards the monoclinic phase."]}, "run_times": ["r²SCAN+rVV10 relaxation of the unit cell, with starts or steps proposed by the learned potential PET-MAD, and its Berry phases (12 atoms): 73 s on 8 vCPUs (AMD EPYC).", "r²SCAN+rVV10 relaxations and elastic bands of a clean wall in the DFT code, with starts or steps proposed by the learned potential PET-MAD (108 atoms): 2,751 s on 8 vCPUs (AMD EPYC).", "r²SCAN+rVV10 single points, with a search for lower electronic states (108 atoms): 905 s on 8 vCPUs (AMD EPYC).", "r²SCAN+rVV10 relaxations of the alloy's two single domains, in the DFT code, with starts or steps proposed by the learned potential PET-MAD (216 atoms): 2,036 s on 16 vCPUs (AMD EPYC).", "r²SCAN+rVV10 relaxations of the alloy with the wall at one place, in the DFT code, with starts or steps proposed by the learned potential PET-MAD, 5 runs (216 atoms): 363 to 599 s each on 16 vCPUs (AMD EPYC, Intel Xeon).", "r²SCAN+rVV10 elastic bands of one step of the wall, in the DFT code, with starts or steps proposed by the learned potential PET-MAD, 3 runs (216 atoms): 2,688 to 4,355 s each on 16 vCPUs (AMD EPYC, Intel Xeon).", "r²SCAN+rVV10 single points, with a search for lower electronic states (216 atoms): 9,556 s on 16 vCPUs (Intel Xeon).", "r²SCAN relaxation of the unit cell, with starts or steps proposed by the learned potential PET-MAD, and its Berry phases (12 atoms): 61 s on 8 vCPUs (AMD EPYC).", "r²SCAN single points, with a search for lower electronic states (216 atoms): 9,375 s on 16 vCPUs (Intel Xeon).", "PBEsol relaxation of the unit cell, with starts or steps proposed by the learned potential PET-MAD, and its Berry phases (12 atoms): 63 s on 8 vCPUs (AMD EPYC).", "PBEsol single points, with a search for lower electronic states (216 atoms): 1,351 s on 16 vCPUs (Intel Xeon).", "LDA relaxation of the unit cell, with starts or steps proposed by the learned potential PET-MAD, and its Berry phases (12 atoms): 55 s on 8 vCPUs (AMD EPYC).", "LDA single points, with a search for lower electronic states (216 atoms): 1,289 s on 16 vCPUs (Intel Xeon).", "HSE06 relaxation of the unit cell, with starts or steps proposed by the learned potential PET-MAD (12 atoms): 63 s on 8 vCPUs (AMD EPYC).", "HSE06 single points, with a search for lower electronic states (216 atoms): 12,530 s on 32 vCPUs (AMD EPYC)."]}